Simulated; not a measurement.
{"formula": "PdAu", "space_group": "Pm-3m", "property": "relaxed structure and formation energy", "method": {"name": "r²SCAN", "program": "dft", "known_error": "On alloys and other crystals with few anions or none in our tests, it missed measured formation enthalpies by 0.05 eV per atom and volumes by 1.5% on average. Its competing phases and elements may have used one too. Put on one zero, their energies agreed within 0.13 meV per atom in nine of ten, but about one magnetic run in fifty ended in another state."}, "notes": ["A learned potential took the relaxation's first steps, and DFT finished it. No distortion of lower symmetry was looked for, except any that an order of spins or orbitals brings, so the crystal may be unstable against one.", "The values with spin–orbit coupling rest on a further run, with no atom moved. All the others leave it out.", "The hull is built from a list of measured and predicted phases of these elements, in the same method. Most of those were relaxed by a learned potential and then loosely by DFT, which in a few left the potential's cell as it was.", "In our tests the cohesive energies of 22 transition metals missed by 0.4 eV per atom on average, and a compound carries its elements' errors in proportion.", "The states at the Fermi level are averaged over about 0.1 eV.", "The formation energy is relative to fcc Pd (ferromagnetic in r²SCAN, unlike the real metal; the moments lower it by about 10 meV per atom) and fcc Au."], "caution": "Some of these results are doubtful; see the notes after them.", "structure": {"cell": {"a": 3.193}, "sites": [["Pd", "1a", 0, 0, 0], ["Au", "1b", 0.5, 0.5, 0.5]], "relaxed_in": "r²SCAN", "before_relaxation": {"source": "a calculated one from the Alexandria database", "space_group": "Pm-3m", "cell": {"a": 3.224}, "sites": [["Pd", "1a", 0, 0, 0], ["Au", "1b", 0.5, 0.5, 0.5]]}}, "values": {"formation_energy_eV_per_atom": -0.085, "energy_above_hull_meV_per_atom": 26, "cohesive_energy_eV_per_atom": 3.85, "band_gap_eV": 0.0, "states_at_fermi_level_per_eV_per_atom": 0.62, "unenhanced_sommerfeld_coefficient_mJ_per_K2_per_mol_of_atoms": 1.45, "density_g_per_cm3": 15.48, "volume_Å3_per_atom": 16.27, "magnetic_order": "none", "formation_energy_with_spin_orbit_eV_per_atom": -0.09, "band_gap_with_spin_orbit_eV": 0.0, "states_at_fermi_level_with_spin_orbit_per_eV_per_atom": 0.64, "dimensions_of_bonding": 3, "is_polar": false, "nearest_neighbours_Å": {"Pd–Au": 2.77}, "neighbours": {"Pd": "8 Au at 2.77 Å and 6 Pd at 3.19 Å", "Au": "8 Pd at 2.77 Å and 6 Au at 3.19 Å"}, "lowest_mixture_of_other_formulas": [{"formula": "Pd5Au4", "space_group": "C2/m", "share_of_atoms": 0.562, "formation_energy_eV_per_atom": -0.093, "structure_is_from": "Alexandria"}, {"formula": "Pd3Au4", "space_group": "C2/m", "share_of_atoms": 0.438, "formation_energy_eV_per_atom": -0.109, "structure_is_from": "our own calculations"}], "energy_above_that_mixture_meV_per_atom": 15}, "notes_on_the_results": {"notes": ["The crystal lies 26 meV per atom above another structure of this formula, one from our own calculations in space group I4_1/amd. That structure has a formation energy of −0.111 eV per atom and 16.2 Å³ per atom, and is listed with 4 atoms in its primitive cell. On its own mesh of k-points, that structure's gap is zero in r²SCAN.", "The relaxed crystal is itself among the listed phases, one built by analogy with a form of PdCu.", "No lower state came from starting with parallel or opposed spins."]}, "run_times": {"relaxation_and_ground_state": ["The learned potential PET-MAD, first guess at the structure, which DFT may not use (2 atoms): 18 s on 4 vCPUs (AMD EPYC).", "r²SCAN single point, 8 runs: from 3 s (2 atoms, 2,048 k-points, light settings) to 12 s (4 atoms, 1,024 k-points, spin-polarised, light settings) on 4 vCPUs (AMD EPYC), summing to 52 s.", "r²SCAN relaxation, 2 runs (2 atoms, 5 steps): 8 s (2,916 k-points) and 11 s (6,912 k-points) on 4 vCPUs (AMD EPYC).", "r²SCAN single point with band energies (2 atoms, 1,372 k-points, bands at 231 k-points): 6 s on 4 vCPUs (AMD EPYC).", "r²SCAN single point with density of states (2 atoms, 4,394 k-points): 8 s on 4 vCPUs (AMD EPYC).", "r²SCAN+SOC single point with density of states (2 atoms, 4,394 k-points): 15 s on 4 vCPUs (AMD EPYC).", "Together these used 7.9 vCPU-minutes."]}}